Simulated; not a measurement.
{"property": "formation energy and charge levels of a defect in a 2D semiconductor or insulator", "host": "monolayer WS₂ (2H) under 4% biaxial tension", "formula": "WS2", "defect": "Cl on a site of S", "symbol": "Cl_S", "series": ["Atoms on a site of S, in monolayer WS₂ under 4% biaxial tension, with what is put in changing", "Cl_S in monolayer WS₂, with the biaxial strain changing"], "method": "Plane-wave PAW DFT in our DFT code, on a free-standing monolayer that repeats only in its plane, with no symmetry and no vibrations. r²SCAN+rVV10 made 64 rough relaxations in a cell of 48 sites at one k-point, from different sites, remade bonds, random moves and net spins, and from the lowest neutral shapes among 120 relaxations in the learned potential PET-MAD and in another. r²SCAN+rVV10 relaxed the lowest few at each charge in the main cell of 108 sites at Γ, and HSE06, which has no dispersion here, relaxed the lowest few of those, and each charge's shape at the next. r²SCAN+rVV10 also tried HSE06's lowest. rev-vdW-DF2 relaxed only r²SCAN+rVV10's lowest, or failing that HSE06's. Each of these three functionals has its own lattice, which is strained and held. Forces were brought under 0.025 eV/Å. The charges from −2 to +2 were tried. The screened hybrid is a single point on HSE06's structure. It is r²SCAN with a share of exact exchange that follows the sheet's calculated screening, from 6% at short range to 100% at long range. Spin–orbit coupling is only in the values that name it, which are single points with any moment along the normal. Each listed charge's lowest state in the main cell was tested by our DFT code's search for lower electronic states. A charged cell is corrected to a lone defect by our own form of the dielectric-slab correction (after Komsa and others, Phys. Rev. X 4, 031044), with r²SCAN+rVV10's static polarisabilities and the far atoms' potentials.", "lab_check_and_known_error": "This kind missed its lab check for levels, sites and ionisation energies, and passed it for the type of doping. The levels were measured by tunnelling in Mo and W dichalcogenides on substrates, while these sheets are free, and are themselves uncertain by 0.1 to 0.35 eV. With spin–orbit shifts added, HSE06's one-electron levels missed 21 measured depths by 0.30 eV on average (14% of the gap, against a mark of 10%), mostly by being shallower, and ordered 87% of clearly different pairs rightly. Its charge transition levels missed 12 by 0.29 eV (15%), the screened hybrid's by 0.27 (14%), and both ordered only 55% rightly. HSE06 had the measured type of doping in 24 of 26 cases, and the site, shape or spin in 10 of 14, some of them measured on thicker crystals, and two hosts' ionisation energies missed by 3% on average. Before doubtful measurements were set aside those were 25 of 29, 10 of 15 and, for three hosts, 6%. No formation energy was checked against a measurement. In r²SCAN+rVV10, and mostly in Mo and W dichalcogenides, a cell about twice as large moved formation energies and levels by 0.02 eV on average (under 1% of the mean energy or gap), though a shallow carrier's can move by 0.2. In that functional VASP repeated 49 formation energies to 0.02 eV on average (0.7% of their mean size), and 99 levels to under 0.01 eV (0.3% of the gap). In 59 cases from across this kind, a search with three times the starts found an HSE06 state that was over 0.1 eV lower (4% of a typical gap) at 10 of 195 charges, by up to 0.85 eV, though at none in a Mo or W dichalcogenide.", "definitions": "A defect counts as named while its guests stay near their sites and no other atom leaves its own by most of a bond. Other defects of the same atoms, such as swaps, weren't searched in full. Charge transition levels are thermodynamic, between the lowest shapes and spins found at each charge, and include the weakly screened energy of charging a sheet in vacuum. Of the band gaps, only the screened hybrid's and G₀W₀'s have that energy too, so a level just beyond another method's edge (a negative depth) can be inside a free sheet's gap. The screened hybrid's depths can be a few tenths of an eV too large, as its gap is mostly wider than G₀W₀'s and lacks spin–orbit coupling. A substrate or a dielectric would narrow the gap, and make donors and acceptors shallower. A carrier spreads over the cell if its mean weight on the outer half of the atoms is over 60% of that on all. A charge that is only such a carrier isn't counted, and a method that doesn't hold a charge has no value for its levels. A defect that is positive at mid-gap acts as a donor, and one that is negative as an acceptor, while a neutral one may still be a deep trap. There two charges are given where a level lies within 0.1 eV, and a neutral defect's spread carrier counts as given up. The screening length is 2π times the in-plane polarisability. One-electron levels are Kohn–Sham eigenvalues above that method's valence band, aligned by the far atoms with no charge correction. They're among the ten bands on either side of the last filled one, less those that spread over the cell. Without spin or spin–orbit coupling each holds two electrons. HSE06's solid reservoirs have r²SCAN+rVV10's cells, which are scaled to its own minimum unless they hold layers, chains or molecules. In a limit that is rich in one of the host's elements, the monolayer sets the other's, and no further compound is considered. A method in which the monolayer is unstable against its elements has no such limits. Heights count from the bent sheet, and nearest atoms are in Å from the defect's middle, with z along the normal. Moments are Hirshfeld's. A small v is a vacancy.", "notes": ["At the charge +2, r²SCAN+rVV10 didn't hold a further hole at the defect.", "At the charge -1, r²SCAN+rVV10 didn't hold a further electron at the defect.", "At the charge -2, r²SCAN+rVV10 didn't hold a further electron at the defect."], "host_values": {"lattice_constants_Å": {"HSE06": [3.285], "r²SCAN+rVV10": [3.297], "rev-vdW-DF2": [3.3]}, "bonds_in_HSE06_Å": {"W–S": [2.43]}, "band_gap_eV": {"HSE06": 1.38, "screened hybrid": 1.91, "r²SCAN+rVV10": 1.02, "rev-vdW-DF2": 1.01, "r²SCAN+rVV10 with spin–orbit coupling": 0.99}, "valence_band_from_the_vacuum_eV": {"HSE06": -5.89, "screened hybrid": -6.17, "r²SCAN+rVV10": -5.69, "rev-vdW-DF2": -5.74, "r²SCAN+rVV10 with spin–orbit coupling": -5.67}, "static_screening_length_in_r²SCAN+rVV10_Å": 41.2, "formation_energy_eV_per_formula_unit": {"HSE06": -2.58, "r²SCAN+rVV10": -2.39, "rev-vdW-DF2": -2.34}}, "formation_energy_when_neutral_eV": {"caution": "Some of these results are doubtful; see the notes after them.", "from Cl₂ gas and α-S": {"HSE06": 1.53, "r²SCAN+rVV10": 1.13, "rev-vdW-DF2": 1.21}, "on the two limits": "They are lower bounds, since a guest's own compounds with the host's elements may form first, which can raise them by several eV.", "W-rich, with Cl from Cl₂ gas": {"HSE06": 0.24, "r²SCAN+rVV10": -0.06, "rev-vdW-DF2": 0.03}, "S-rich, with Cl from Cl₂ gas": {"HSE06": 1.53, "r²SCAN+rVV10": 1.13, "rev-vdW-DF2": 1.21}, "notes_on_the_results": {"caution": ["A carrier spreads over the cell, so this value depends on the cell's size. In r²SCAN+rVV10 it moves by +0.27 eV from Γ to the zone's boundary."]}}, "charge_with_the_Fermi_level_at_mid_gap": {"HSE06": "+1", "screened hybrid": "+1", "r²SCAN+rVV10": "+1", "rev-vdW-DF2": "+1"}, "charges_stable_within_the_gap": {"HSE06": [1, 0], "screened hybrid": [1, 0]}, "charge_transition_levels": [{"transition": "(+1/0)", "caution": "Some of these results are doubtful; see the notes after them.", "from_the_vacuum_eV": {"HSE06": -5.01, "screened hybrid": -5.03, "r²SCAN+rVV10": -5.11, "rev-vdW-DF2": -5.14, "r²SCAN+rVV10 with spin–orbit coupling": -5.12}, "above_the_valence_band_eV": {"HSE06": 0.88, "screened hybrid": 1.13, "r²SCAN+rVV10": 0.58, "rev-vdW-DF2": 0.59, "r²SCAN+rVV10 with spin–orbit coupling": 0.55}, "below_the_conduction_band_eV": {"HSE06": 0.5, "screened hybrid": 0.77, "r²SCAN+rVV10": 0.44, "rev-vdW-DF2": 0.41, "r²SCAN+rVV10 with spin–orbit coupling": 0.43}, "notes_on_the_results": {"caution": ["A carrier spreads over the cell, so this is a shallow, band-like level whose depth is mostly set by the cell's size, above all in the screened hybrid. In r²SCAN+rVV10 it moves by +0.26 eV from Γ to the zone's boundary."]}}], "agreement_of_the_methods": "HSE06, r²SCAN+rVV10 and rev-vdW-DF2 agree on the sign of the formation energy from the elements, and span 0.40 eV, or 26% of the largest. HSE06, screened hybrid, r²SCAN+rVV10 and rev-vdW-DF2 agree on its charge at mid-gap. From the vacuum, the 4 functionals' (+1/0) levels span 0.13 eV, or 9% of HSE06's gap.", "states": [{"charge": 1, "method": "HSE06", "net_spin_μB": 0, "structure": "One Cl lies 0.07 Å outwards from a site of S, with 3 W at 2.50 Å.", "Bader_charges_e": ["Cl -0.55"], "one_electron_levels_in_the_gap_eV": {"HSE06": [], "r²SCAN+rVV10 with spin–orbit coupling": []}, "charge_correction_eV": 0.74, "nearest_atoms": ["Cl 0.00 0.00 1.61", "W 0.00 -1.93 0.02", "W -1.68 0.97 0.02", "W 1.67 0.97 0.02", "S 0.00 0.00 -1.44", "S 3.30 0.00 1.53", "S 1.65 2.86 1.53", "S -3.31 0.00 1.53", "S -1.65 2.86 1.53", "S 1.65 -2.86 1.53", "S -1.65 -2.86 1.53"]}, {"charge": 0, "method": "HSE06", "net_spin_μB": 1, "structure": "One Cl lies 0.06 Å outwards from a site of S, with 3 W at 2.50 Å.", "largest_moments_μB": ["W 0.13", "W 0.13", "W 0.07", "W 0.06", "W 0.06", "W 0.06", "W 0.06"], "Bader_charges_e": ["Cl -0.55"], "electrons_spread_over_the_cell": 1, "one_electron_levels_in_the_gap_eV": {"HSE06": [], "r²SCAN+rVV10 with spin–orbit coupling": []}, "nearest_atoms": ["Cl 0.00 0.00 1.60", "W 1.68 0.98 0.02", "W 0.00 -1.94 0.02", "W -1.68 0.98 0.02", "S 0.00 0.00 -1.44", "S -1.65 -2.86 1.53", "S 1.65 -2.86 1.53", "S 3.31 0.01 1.52", "S -1.65 2.87 1.52", "S 1.65 2.87 1.52", "S -3.31 0.01 1.52"]}], "lowest_neutral_shapes_of_the_search": [{"method": "r²SCAN+rVV10, roughly, in the small cell", "above_the_lowest_eV": 0.0, "net_spin_μB": 1, "structure": "One Cl lies 0.08 Å outwards from a site of S, with 3 W at 2.53 (×2) and 2.56 Å."}, {"method": "r²SCAN+rVV10, roughly, in the small cell", "above_the_lowest_eV": 0.04, "net_spin_μB": 1, "structure": "One Cl lies 0.23 Å outwards and 0.23 Å sideways from a site of S, with 3 W at 2.51 (×2) and 2.94 Å."}], "run_times": ["r²SCAN+rVV10 single point in our DFT code (48 atoms): 14 s on 4 vCPUs (AMD EPYC).", "r²SCAN+rVV10 rough relaxations of the search, up to eight in turn, in our DFT code, 17 runs (48 atoms): 67 to 3,923 s each on 4 vCPUs (AMD EPYC, Intel Xeon).", "relaxations with a learned potential, and not DFT (48 atoms): 6 s on one shared H100.", "relaxations with the learned potential PET-MAD, and not DFT (48 atoms): 59 s on 16 vCPUs (Intel Xeon).", "r²SCAN+rVV10 single point in our DFT code, 4 runs (108 atoms): 31 to 229 s each on 16 vCPUs (AMD EPYC, Intel Xeon).", "r²SCAN+rVV10 relaxation in our DFT code, 10 runs (108 atoms): 36 to 880 s each on 16 vCPUs (AMD EPYC, Intel Xeon).", "HSE06 single point in our DFT code (108 atoms): 100 s on 16 vCPUs (AMD EPYC).", "HSE06 relaxation in our DFT code, 2 runs (108 atoms): 18 to 19 s each on one H100.", "HSE06 search for a lower electronic state in our DFT code, 2 runs (108 atoms): 37 to 58 s each on one H100.", "r²SCAN+rVV10 search for a lower electronic state in our DFT code, 2 runs (108 atoms): 209 to 303 s each on 16 vCPUs (AMD EPYC).", "screened hybrid single point in our DFT code (108 atoms): 735 s on 16 vCPUs (AMD EPYC).", "screened hybrid single point with a search for a lower electronic state in our DFT code, 2 runs (108 atoms): 35 to 116 s each on one H100.", "rev-vdW-DF2 single point in our DFT code (108 atoms): 43 s on 16 vCPUs (Intel Xeon).", "rev-vdW-DF2 relaxation with a search for a lower electronic state in our DFT code, 2 runs (108 atoms): 35 to 148 s each on 16 vCPUs (AMD EPYC).", "r²SCAN+rVV10 spin–orbit single point in our DFT code (108 atoms): 14 s on one H100.", "r²SCAN+rVV10 spin–orbit single point with a search for a lower electronic state in our DFT code, 2 runs (108 atoms): 27 to 44 s each on one H100."]}